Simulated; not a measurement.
{"formula": "ScGa2AlS6", "space_group": "C2/c", "property": "effective masses", "method": {"name": "r²SCAN without spin–orbit coupling or phonons, as the bare bands' conductivity masses, averaged over each edge's carriers at 300 K", "program": "The DFT code and BoltzTraP2 26.3.1", "known_error": "In our tests against HSE06 with spin–orbit coupling, r²SCAN's mean masses were 8% off for the electrons of 12 semiconductors and 13% off for the holes of nine, which were mostly too light."}, "notes": ["A carrier's mass is the harmonic mean over directions.", "The distance to the next band is the least at one k-point, among the states within 0.1 eV of the edge.", "Coordinates of k are in the reciprocal axes of the conventional cell.", "The remaining notes are on the crystal's structure and ground state.", "The gap in r²SCAN is typically 20 to 30% too narrow, by our tests."], "values": {"electron_mass_mₑ": 1.2, "electron_masses_by_direction_mₑ": {"at 7° from [101]": 0.7, "at 27° from [10−1]": 1.4, "along b": 2.2}, "electron_density_of_states_mass_mₑ": 2.0, "effective_density_of_conduction_states_at_300_K_per_cm3": 7.2e+19, "conduction_bottom_at": "near k = (0.28, 0.02, −0.47)", "distance_to_the_next_conduction_band_eV": 0.08, "hole_mass_mₑ": 1.2, "hole_masses_by_direction_mₑ": {"at 14° from a": 0.57, "at 14° from the normal to the ab plane": 2.3, "along b": 3.8}, "hole_density_of_states_mass_mₑ": 2.0, "effective_density_of_valence_states_at_300_K_per_cm3": 7.1e+19, "valence_top_at": "zone-boundary point k = (1, 0, 0)", "distance_to_the_next_valence_band_eV": 0.34}, "structure": {"cell": {"a": 11.756, "b": 10.993, "c": 6.317, "beta": 100.45}, "sites": [["Sc", "4e", 0, 0.094, 0.25], ["Ga", "8f", 0.1812, 0.4101, 0.2954], ["Al", "4e", 0, 0.7328, 0.25], ["S", "8f", 0.1162, 0.0945, 0.6376], ["S", "8f", 0.1201, 0.2468, 0.0925], ["S", "8f", 0.13, 0.4111, 0.6266]], "relaxed_in": "r²SCAN", "starting_structure": "a calculated one from the Alexandria database"}, "ground_state": {"method": "r²SCAN", "program": "dft", "energy_above_hull_meV_per_atom": 51, "magnetic_order": "none"}, "run_times": {"this_property": ["r²SCAN single point with band energies, 6 runs (20 atoms, 30 k-points): from 8 s (bands at 26 k-points) to 37 s (bands at 283 k-points) on 16 vCPUs (AMD EPYC), summing to 2.4 min.", "r²SCAN single point with band energies (20 atoms, 30 k-points, bands at 1 k-point): 14 s on 4 vCPUs (AMD EPYC).", "BoltzTraP2, band interpolation and Boltzmann transport (20 atoms, 4 bands, 573 irreducible k-points): 17 s on 4 vCPUs (AMD EPYC).", "Together these used 40 vCPU-minutes."]}}